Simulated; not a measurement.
{"formula": "Sc3MnB7", "space_group": "Cmcm", "property": "Bader charges", "method": {"name": "r²SCAN, with Bader's analysis of the density", "program": "our DFT code", "known_error": "In our tests on over 100 crystals, our DFT code's and VASP's mean charges of an element differed by 0.01 e in the median, and by about 0.3 e at most, in perchlorates, where our DFT code's match a calculation with all the electrons."}, "notes": ["Sites are numbered by element in the order of the structure's list, and are given only where an element's atoms differ by 0.05 e or more.", "A Bader charge is not an oxidation state: in a salt it's usually smaller, and in an alloy it also counts how the atoms share the space.", "Our own script averages the atoms' charges, and gives any maximum of the density on a bond between two like atoms of a non-metal or metalloid to those atoms.", "Electrons between the atoms, as in an electride, count as an atom's unless the density has a maximum there.", "The remaining notes are on the crystal's structure and ground state.", "r²SCAN can give a metal moments that are too large, or that the real one lacks, and can choose the wrong order."], "caution": "The crystal's structure or ground state is in some doubt; see the notes after the results.", "structure": {"cell": {"a": 3.241, "b": 14.868, "c": 8.95}, "sites": [["Sc", "4c", 0, 0.2447, 0.25], ["Sc", "8f", 0, 0.1062, 0.5572], ["Mn", "4c", 0, 0.0514, 0.25], ["B", "4c", 0, 0.4482, 0.25], ["B", "8f", 0, 0.272, 0.533], ["B", "8f", 0, 0.368, 0.6508], ["B", "8f", 0, 0.4824, 0.5946]], "relaxed_in": "r²SCAN", "starting_structure": "a calculated one from the Alexandria database"}, "values": {"mean_charges_e": {"Sc": 1.59, "Mn": 0.62, "B": -0.77}, "charges_of_unlike_sites_e": {"B1": -1.08, "B2": -0.83, "B3": -0.67, "B4": -0.66}, "mean_basin_volumes_Å3": {"Sc": 9.7, "Mn": 9.4, "B": 9.9}}, "ground_state": {"method": "r²SCAN", "program": "our DFT code", "energy_above_hull_meV_per_atom": 8, "magnetic_order": "antiferromagnetic", "kind_of_order_is_decided_in_this_method": false}, "notes_on_the_results": {"notes": ["The remaining notes are on the crystal's structure and ground state.", "The magnetic order is undecided, since the lowest states are too close to rank with confidence."]}, "run_times": {"this_property": ["Our DFT code, r²SCAN single point with Bader charges (22 atoms, 450 k-points, spin-polarised): 1.9 min on 16 vCPUs (AMD EPYC)."]}}